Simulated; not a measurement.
{"film": "amorphous InGaZnO₄ of low density (5.53 g/cm³)", "defect": "one added H", "series": "Added H atoms in amorphous InGaZnO₄ of low density (5.53 g/cm³), from site to site", "method": "Plane-wave PAW DFT in our DFT code, at the one k-point (¼, ¼, ¼) and at the film's own fixed lattice. r²SCAN found the structures, with the middle of a smooth cutoff at 330 eV in the searches and then at 540 eV. HSE06, DD-PBE0 and HISS are single points at those structures, at 510 eV. DD-PBE0 has 1/ε∞ = 0.292 of exact exchange, by the film's calculated ε∞, and HISS is a double range-separated hybrid. An even number of electrons was relaxed without spin, and then tested for a lower magnetic state in r²SCAN, but in the hybrids only at saddles with a narrow gap. \"HSE06, relaxed\" is no single point, but has each structure converged again in HSE06. At each charge DFT relaxed starting structures about the site, and for a full shell that stayed there a learned potential proposed more. The lowest form at the site was taken, which needn't be the lowest in the cell. Where hops were searched, it then settled, step by step, into any lower minimum that it reaches with its electrons kept, either over less than 0.2 eV or, if that minimum is no hop away, by a way no higher than its lowest hop. Values are for the settled form unless they say otherwise. H was searched throughout one sphere, of radius 3.5 Å about an O, so its forms lie at different places. At +1 it's a hydroxyl. At −1 it was searched as H⁻ on metal, and separately as a hydroxyl beside two electrons that metals trap within 4.2 Å of the H, and a level takes the lower of those in each method unless it says otherwise. That second search mostly began by drawing two metals together as the O between them made way. It had no learned potential, hops or settling, so how fast its form arises is unknown, and charge 0 wasn't started from it. A hop moves an O or H by over 1.5 Å to another site, or changes what an H is bonded to. It keeps any trapped electrons at every minimum and saddle on its way, and in r²SCAN has a barrier back of at least 0.15 eV. Its barrier is r²SCAN's highest saddle over the start, with no zero-point energy or correction for images. Where it has several, those within 0.1 eV of that one were tested too, and some lower ones, as where its prefactor is large. Its rate adds the waiting time over any of them that lengthens the wait by a quarter or more in some method. An untested one may still be the slowest. A rate is along that one way, and counts no time in any minimum but the start. A hop's end may fall further. A single hop may be undone, so these aren't the activation energies of diffusion. Climbing-image nudged elastic bands (NEBs) ran towards the likeliest neighbouring minima. A saddle was sought at each hump, and any that converged was relaxed down both sides, until saddles, or NEBs with no hump, joined the two ends, or a few rounds had run. The lowest hops found are given, with each sort of end in turn. Rates are from harmonic transition-state theory with quantum modes and no thermal expansion, times Skodje and Truhlar's tunnelling factor for a parabolic barrier. A prefactor is one saddle's rate divided by exp(−barrier/kT), so it includes the zero-point energy, which the barrier leaves out. Every method's rate has r²SCAN's prefactor, in which any other mode within 15 cm⁻¹ of zero counts as 15. The modes are the whole cell's, at the lower cutoff. Structures and charges are r²SCAN's. In, Ga and Zn count as bonded to O within 2.65, 2.35 and 2.5 Å, and to H within 2.45, 2.2 and 2.25. A bond to O is broken or made if it passes that by 0.15 Å on both sides. Coordinates are in Å from the O, the vacant site, the H or the middle of two H.", "film's_making": "The film is modelled by 8 cubic, periodic and stoichiometric cells of 168 atoms, with no surface and no hydrogen of their own. A learned potential cooled each from a melt, at 10 K/ps from 1,900 to 700 K, in a swollen box that it then released, which left it less dense, with wider voids. r²SCAN relaxed the cells to zero pressure, though a cube keeps a shear stress of about 1 GPa, and aged them: it put a vacancy (neutral, and +2) or a proton at each O, or a hydride beside each metal atom, relaxed, undid that and relaxed again, and kept any form that was over 0.04 eV lower with no O–O or metal–metal bond. A wider search can still find lower ones. A sputtered or ALD film isn't made so, and its structure may differ.", "known_errors": "At 34 sites r²SCAN's search was repeated with twice the effort and another seed. Of their 50 lowest barriers, 37 stayed within 0.05 eV. The rest moved by a median of 24%, and three several-fold, mostly as the defect began in another form. At the full cutoff and with opposite finite differences, 12 hops' r²SCAN prefactors moved by 0.08 of a decade (root mean square; 20%), but the harmonic approximation itself wasn't tested. Converged again in cells eight times as large, in r²SCAN at the lower cutoff, 61 barriers moved by 0.10 eV (root mean square; 12% of their mean), and most where the defect rearranges the film widely. Nine more had saddles whose filled level lay over r²SCAN's conduction edge or within 0.3 eV of it, and at least four of those ionised. Even with their electrons kept at the defect, the nine fell by 25% on average (17% in HSE06 at those structures), and two by over 75%. At the same structures, 31 r²SCAN barriers differed in VASP by 0.05 eV (root mean square; 6%). Against the RPA at the same structures, 36 barriers of defects with H were on average 12% lower in r²SCAN, and 7 to 8% in HSE06 and DD-PBE0, while HISS's scattered by 12%. For 24 of bare vacancies, the root mean square difference was 5% in HSE06 and DD-PBE0, 10% in r²SCAN and 14% in HISS. ", "lab_check": "We found no measurement of single hops in a film, or of H⁻'s, so only H⁺'s long-range diffusion was tested. For H⁺ in crystalline In₂O₃, HSE06's diffusivity at 450 °C was 6 times the measured one, within our bar of 30 times, but its activation energy was 44% (0.21 eV) too high, which misses our bar of 25%. In amorphous InGaZnO₄, HSE06's diffusivity (a geometric mean of eight cells) was off from four measured ones by a factor of 12 (from the logarithms' root mean square), within the bar of 30, being about 12 times too low at 100 °C and 19 times too high at 400. Its activation energy was 54% (0.44 eV) over the slope through those four, which misses the bar of 25%, and the other methods' were 46 to 68% over. The search was widened after the first comparison, in which HSE06 had a factor of 14 and 61%. The four are from one study, by way of a later paper's figure, of films rich in H whose ratio we took to be 1:1:1, and don't lie on one line: deuterium's slope up to 200 °C is 0.89 eV, and H's from 300 °C is 1.29. In crystalline ZnO, where we set no bar as measured slopes disagree, HSE06's diffusivity at 300 °C was about 85 times two measured ones, which traps may lower. Models of films' anneals and transistors' drift that were built on like calculations have missed their tests against measurements.", "cell": {"atoms": "In24 Ga24 Zn24 O96", "side_Å": 13.11, "film's_density_g/cm³": 5.53}, "site": "cell 1, site 110, an O that was chosen at random, apart from its cell's others", "charges": [{"charge": "+1", "start": {"hydrogen_is": "a hydroxyl", "hydrogen": [{"nearest_O_Å": 0.974, "next_O_Å": 2.29, "between_those_O_Å": 3.16, "nearest_O's_metals": "Ga at 1.92 Å (4 O), Zn at 1.96 Å (4 O), Zn at 2.39 Å (5 O)", "Bader_charge_e": 0.6}]}, "search": "15 relaxations at neighbouring places, 22 NEBs and 27 saddles", "hops": [{"hop": "the proton moves to another O", "saddles_on_the_way": 1, "H_moves_Å": [1.69], "film's_change": {"furthest_move": "Zn by 0.73 Å", "move_over_0.5_Å": "1 Zn and 1 O", "bonds_broken": "1 In–O and 1 Zn–O", "bonds_made": "2 In–O and 1 Zn–O"}, "saddle": {"its_unstable_mode_moves_most": "H", "hydrogen": [{"nearest_O_Å": 1.169, "next_O_Å": 1.29, "between_those_O_Å": 2.44, "nearest_O's_metals": "Ga at 1.90 Å (4 O), Zn at 1.94 Å (4 O), Zn at 2.25 Å (5 O)", "Bader_charge_e": 0.63}], "atoms_within_3.5_Å_of_the_moving_H_xyz": "H 0.00 0.00 0.00; O -0.11 1.12 -0.33; O -0.19 -1.25 0.25; Zn -0.35 0.44 -2.13; Zn -0.49 -0.82 2.13; Zn -1.65 1.69 1.21; O 2.57 -0.88 0.04; Zn 1.40 -2.38 0.41; O -0.24 1.12 2.61; O -1.78 -0.89 -2.08; Ga 0.51 2.89 -0.06; In -1.07 -2.69 -1.20; O 1.46 -0.11 -2.79; Ga 2.77 -0.88 -1.75; O -2.42 -1.04 2.21", "imaginary_wavenumber_cm⁻¹": 823}, "end": {"hydrogen_is": "a hydroxyl", "hydrogen": [{"nearest_O_Å": 0.994, "next_O_Å": 1.74, "between_those_O_Å": 2.69, "nearest_O's_metals": "Zn at 1.99 Å (4 O), Zn at 2.01 Å (4 O), In at 2.31 Å (6 O)", "Bader_charge_e": 0.62}]}, "end_over_the_start_eV": {"r²SCAN": 0.02, "HSE06": 0.01, "DD-PBE0": 0.04, "HISS": 0.05, "HSE06, relaxed": 0.03}, "barrier_eV": {"r²SCAN": 0.28, "HSE06": 0.28, "DD-PBE0": 0.32, "HISS": 0.36, "HSE06, relaxed": 0.29}, "barrier's_range_across_methods": {"eV": 0.08, "percent_of_their_mean": 25}, "zero-point_change_eV": -0.13, "rates": {"100 °C": {"prefactor_THz": 240.0, "log10_of_the_rate_per_second": {"r²SCAN": 10.6, "HSE06": 10.6, "DD-PBE0": 10.1, "HISS": 9.6, "HSE06, relaxed": 10.4}, "range_in_decades": 1.0, "H's_rate_over_D's": 4.6}, "250 °C": {"prefactor_THz": 66.0, "log10_of_the_rate_per_second": {"r²SCAN": 11.1, "HSE06": 11.1, "DD-PBE0": 10.8, "HISS": 10.4, "HSE06, relaxed": 11.0}, "range_in_decades": 0.7, "H's_rate_over_D's": 3.0}, "400 °C": {"prefactor_THz": 34.0, "log10_of_the_rate_per_second": {"r²SCAN": 11.4, "HSE06": 11.4, "DD-PBE0": 11.2, "HISS": 10.9, "HSE06, relaxed": 11.3}, "range_in_decades": 0.6, "H's_rate_over_D's": 2.4}}}, {"hop": "the proton moves to another O", "saddles_on_the_way": 1, "H_moves_Å": [1.33], "film's_change": {"furthest_move": "O by 0.55 Å", "move_over_0.5_Å": "1 O", "bonds_broken": "2 In–O and 1 Zn–O"}, "saddle": {"its_unstable_mode_moves_most": "H", "hydrogen": [{"nearest_O_Å": 1.209, "next_O_Å": 1.22, "between_those_O_Å": 2.38, "nearest_O's_metals": "Zn at 1.92 Å (4 O), Zn at 1.99 Å (4 O), Zn at 2.16 Å (5 O)", "Bader_charge_e": 0.61}], "atoms_within_3.5_Å_of_the_moving_H_xyz": "H 0.00 0.00 0.00; O -0.24 -0.15 1.17; O -0.20 0.33 -1.15; Zn -1.96 0.73 0.20; Zn -0.72 -2.07 0.91; Ga 0.21 2.13 -1.06; Zn 1.24 0.58 2.14; Zn -0.39 -1.08 -2.38; O 1.55 2.21 0.19; O -0.48 -2.55 -0.96; O -1.43 2.59 -0.31; O 2.31 -2.08 -0.93; O 3.11 0.00 1.41", "imaginary_wavenumber_cm⁻¹": 739}, "end": {"hydrogen_is": "a hydroxyl", "hydrogen": [{"nearest_O_Å": 1.002, "next_O_Å": 1.62, "between_those_O_Å": 2.54, "nearest_O's_metals": "Zn at 1.91 Å (4 O), Zn at 2.03 Å (4 O), Zn at 2.48 Å (5 O)", "Bader_charge_e": 0.62}]}, "end_over_the_start_eV": {"r²SCAN": 0.22, "HSE06": 0.11, "DD-PBE0": 0.1, "HISS": 0.03, "HSE06, relaxed": 0.13}, "barrier_eV": {"r²SCAN": 0.37, "HSE06": 0.28, "DD-PBE0": 0.29, "HISS": 0.27, "HSE06, relaxed": 0.29}, "barrier's_range_across_methods": {"eV": 0.1, "percent_of_their_mean": 34}, "zero-point_change_eV": -0.08, "rates": {"100 °C": {"prefactor_THz": 23.0, "log10_of_the_rate_per_second": {"r²SCAN": 8.4, "HSE06": 9.6, "DD-PBE0": 9.4, "HISS": 9.8, "HSE06, relaxed": 9.4}, "range_in_decades": 1.4, "H's_rate_over_D's": 4.0}, "250 °C": {"prefactor_THz": 8.7, "log10_of_the_rate_per_second": {"r²SCAN": 9.4, "HSE06": 10.2, "DD-PBE0": 10.1, "HISS": 10.4, "HSE06, relaxed": 10.1}, "range_in_decades": 1.0, "H's_rate_over_D's": 2.8}, "400 °C": {"prefactor_THz": 5.1, "log10_of_the_rate_per_second": {"r²SCAN": 9.9, "HSE06": 10.6, "DD-PBE0": 10.5, "HISS": 10.7, "HSE06, relaxed": 10.5}, "range_in_decades": 0.8, "H's_rate_over_D's": 2.3}}}, {"hop": "the proton moves to another O", "saddles_on_the_way": 1, "H_moves_Å": [1.17], "film's_change": {"furthest_move": "O by 0.45 Å", "bonds_made": "1 In–O and 1 Zn–O"}, "saddle": {"its_unstable_mode_moves_most": "H", "hydrogen": [{"nearest_O_Å": 1.163, "next_O_Å": 1.33, "between_those_O_Å": 2.48, "nearest_O's_metals": "Ga at 1.87 Å (4 O), Zn at 2.01 Å (5 O), Zn at 2.18 Å (4 O)", "Bader_charge_e": 0.63}], "atoms_within_3.5_Å_of_the_moving_H_xyz": "H 0.00 0.00 0.00; O 0.78 -0.86 0.02; O -1.00 0.85 -0.23; Zn -1.78 -0.26 -1.54; Ga 1.20 -1.19 -1.78; O -1.82 -1.75 0.05; Zn -0.25 -2.75 0.37; O -0.16 -0.50 -2.75; Zn 2.10 -1.10 1.52; Ga -0.95 2.67 -0.06; Zn -2.04 -1.05 1.85; O 1.81 0.72 2.39; O 0.30 2.93 1.26; O -1.82 0.80 2.61; Zn -0.05 1.40 3.06; Ga 2.09 2.30 1.46; O 2.88 -0.49 -1.85", "imaginary_wavenumber_cm⁻¹": 704}, "end": {"hydrogen_is": "a hydroxyl", "hydrogen": [{"nearest_O_Å": 0.977, "next_O_Å": 2.19, "between_those_O_Å": 3.13, "nearest_O's_metals": "Ga at 1.89 Å (4 O), Zn at 2.01 Å (5 O), Zn at 2.36 Å (4 O)", "Bader_charge_e": 0.61}]}, "end_over_the_start_eV": {"r²SCAN": 0.18, "HSE06": 0.19, "DD-PBE0": 0.19, "HISS": 0.19, "HSE06, relaxed": 0.2}, "barrier_eV": {"r²SCAN": 0.45, "HSE06": 0.47, "DD-PBE0": 0.51, "HISS": 0.57, "HSE06, relaxed": 0.48}, "barrier's_range_across_methods": {"eV": 0.12, "percent_of_their_mean": 24}, "zero-point_change_eV": -0.14, "rates": {"100 °C": {"prefactor_THz": 750.0, "log10_of_the_rate_per_second": {"r²SCAN": 8.8, "HSE06": 8.6, "DD-PBE0": 8.0, "HISS": 7.2, "HSE06, relaxed": 8.4}, "range_in_decades": 1.6, "H's_rate_over_D's": 4.1}, "250 °C": {"prefactor_THz": 210.0, "log10_of_the_rate_per_second": {"r²SCAN": 10.0, "HSE06": 9.8, "DD-PBE0": 9.4, "HISS": 8.9, "HSE06, relaxed": 9.7}, "range_in_decades": 1.1, "H's_rate_over_D's": 2.8}, "400 °C": {"prefactor_THz": 110.0, "log10_of_the_rate_per_second": {"r²SCAN": 10.7, "HSE06": 10.6, "DD-PBE0": 10.2, "HISS": 9.8, "HSE06, relaxed": 10.5}, "range_in_decades": 0.9, "H's_rate_over_D's": 2.3}}}]}, {"charge": "−1", "start": {"hydrogen_is": "H on metal", "hydrogen": [{"nearest_O_Å": 2.415, "its_metals": "In at 1.91 Å (5 O), In at 2.02 Å (5 O), Zn at 2.18 Å (4 O)", "Bader_charge_e": -0.48}]}, "search": "22 relaxations at neighbouring places, 13 NEBs and 19 saddles", "ionising": "It can give electrons to the conduction band, as it becomes a hydroxyl. In r²SCAN the lowest such way found has its top 1.07 eV over the start. That is only an upper bound, and has no rate, since the band lies well over its true edge at this k-point.", "hops": [{"hop": "H moves among the metals", "saddles_on_the_way": 2, "H_moves_Å": [4.17], "film's_change": {"furthest_move": "In by 0.61 Å", "move_over_0.5_Å": "1 In and 1 O", "bonds_made": "1 Zn–O"}, "saddle": {"its_unstable_mode_moves_most": "H", "hydrogen": [{"nearest_O_Å": 2.319, "its_metals": "In at 1.79 Å (4 O), In at 2.20 Å (5 O)", "Bader_charge_e": -0.39}], "atoms_within_3.5_Å_of_the_moving_H_xyz": "H 0.00 0.00 0.00; In -0.08 1.75 0.36; In -1.23 -0.59 -1.72; O 1.21 -1.87 -0.66; O -1.17 1.55 -1.43; O -0.80 -1.29 2.06; Zn 0.26 -2.46 1.00; O 0.90 1.23 2.36; O -2.89 -0.98 -0.04; Ga 0.34 -0.37 3.14; O 1.75 -1.67 2.10; In 2.91 -1.41 0.33; O -1.15 -2.70 -1.51; In -2.70 -0.55 2.08; O 1.64 3.02 0.51", "imaginary_wavenumber_cm⁻¹": 89}, "end": {"hydrogen_is": "H on metal", "hydrogen": [{"nearest_O_Å": 2.458, "its_metals": "In at 1.78 Å (5 O), In at 2.35 Å (5 O)", "Bader_charge_e": -0.41}]}, "end_over_the_start_eV": {"r²SCAN": -0.04, "HSE06": -0.05, "DD-PBE0": -0.04, "HISS": -0.04, "HSE06, relaxed": -0.06}, "barrier_eV": {"r²SCAN": 0.72, "HSE06": 0.62, "DD-PBE0": 0.6, "HISS": 0.57, "HSE06, relaxed": 0.63}, "barrier's_range_across_methods": {"eV": 0.15, "percent_of_their_mean": 24}, "zero-point_change_eV": 0.0, "rates": {"100 °C": {"prefactor_THz": 9.8, "log10_of_the_rate_per_second": {"r²SCAN": 3.2, "HSE06": 4.6, "DD-PBE0": 4.8, "HISS": 5.3, "HSE06, relaxed": 4.5}, "range_in_decades": 2.1, "H's_rate_over_D's": 1.0}, "250 °C": {"prefactor_THz": 11.0, "log10_of_the_rate_per_second": {"r²SCAN": 6.1, "HSE06": 7.1, "DD-PBE0": 7.2, "HISS": 7.6, "HSE06, relaxed": 7.0}, "range_in_decades": 1.5, "H's_rate_over_D's": 1.0}, "400 °C": {"prefactor_THz": 12.0, "log10_of_the_rate_per_second": {"r²SCAN": 7.7, "HSE06": 8.4, "DD-PBE0": 8.6, "HISS": 8.8, "HSE06, relaxed": 8.4}, "range_in_decades": 1.1, "H's_rate_over_D's": 1.0}}}, {"hop": "H moves among the metals", "saddles_on_the_way": 1, "H_moves_Å": [3.47], "film's_change": {"furthest_move": "O by 1.05 Å", "move_over_0.5_Å": "2 O", "bonds_broken": "1 Ga–O", "bonds_made": "1 In–O and 1 Zn–O"}, "saddle": {"its_unstable_mode_moves_most": "H", "hydrogen": [{"nearest_O_Å": 2.316, "its_metals": "Zn at 1.71 Å (4 O), In at 2.38 Å (5 O), In at 2.44 Å (5 O)", "Bader_charge_e": -0.48}], "atoms_within_3.5_Å_of_the_moving_H_xyz": "H 0.00 0.00 0.00; Zn 1.05 1.24 0.53; O 0.05 1.93 -1.28; In 1.13 0.27 -2.08; O 0.78 -1.88 -1.28; Ga -0.86 -0.30 2.24; In -1.29 -1.95 -0.70; O -0.74 -1.90 1.40; Zn -1.79 1.64 -0.45; O 2.58 -0.11 -0.44; O 0.19 1.28 2.28; O -2.18 0.79 1.36; Ga 2.15 -1.80 0.05; O -3.19 -1.16 -0.39", "imaginary_wavenumber_cm⁻¹": 58}, "end": {"hydrogen_is": "H on metal", "hydrogen": [{"nearest_O_Å": 2.377, "its_metals": "Ga at 1.69 Å (4 O), Zn at 1.85 Å (4 O), Ga at 2.16 Å (4 O)", "Bader_charge_e": -0.48}]}, "end_over_the_start_eV": {"r²SCAN": 0.37, "HSE06": 0.4, "DD-PBE0": 0.42, "HISS": 0.48, "HSE06, relaxed": 0.39}, "barrier_eV": {"r²SCAN": 0.94, "HSE06": 0.94, "DD-PBE0": 0.95, "HISS": 1.01, "HSE06, relaxed": 0.93}, "barrier's_range_across_methods": {"eV": 0.08, "percent_of_their_mean": 8}, "zero-point_change_eV": -0.04, "rates": {"100 °C": {"prefactor_THz": 67.0, "log10_of_the_rate_per_second": {"r²SCAN": 1.2, "HSE06": 1.1, "DD-PBE0": 1.0, "HISS": 0.1, "HSE06, relaxed": 1.2}, "range_in_decades": 1.0, "H's_rate_over_D's": 1.1}, "250 °C": {"prefactor_THz": 59.0, "log10_of_the_rate_per_second": {"r²SCAN": 4.7, "HSE06": 4.7, "DD-PBE0": 4.6, "HISS": 4.0, "HSE06, relaxed": 4.8}, "range_in_decades": 0.7, "H's_rate_over_D's": 1.1}, "400 °C": {"prefactor_THz": 55.0, "log10_of_the_rate_per_second": {"r²SCAN": 6.7, "HSE06": 6.7, "DD-PBE0": 6.6, "HISS": 6.2, "HSE06, relaxed": 6.7}, "range_in_decades": 0.6, "H's_rate_over_D's": 1.1}}}]}], "note_on_the_runs": "A run of rough relaxations has up to four, with the time of all and the steps of the longest.", "run_times": ["rough r²SCAN relaxations of a search, in our DFT code, 10 runs (169 atoms): 153 to 459 s each on 8 vCPUs (AMD EPYC).", "rough r²SCAN bands, with their saddles and descents, in our DFT code, 35 runs (169 atoms): 89 to 2,222 s each on 8 vCPUs (AMD EPYC).", "r²SCAN saddle search and single point, in our DFT code, 6 runs (169 atoms): 220 to 307 s each on 8 vCPUs (AMD EPYC).", "single points in HSE06, DD-PBE0, HISS, with the search for lower states, in our DFT code, 10 runs (169 atoms): 40 to 79 s each on one H200.", "HSE06 saddle search and single point, in our DFT code, 5 runs (169 atoms): 31 to 50 s each on one H200.", "r²SCAN relaxation and single point, in our DFT code, 5 runs (169 atoms): 198 to 314 s each on 8 vCPUs (AMD EPYC).", "HSE06 relaxation and single point, in our DFT code, 5 runs (169 atoms): 23 to 27 s each on one H200.", "the whole cell's rough r²SCAN force constants, by finite differences, in our DFT code, 7 runs (169 atoms): 171 to 184 s each on one H200.", "the whole cell's rough r²SCAN force constants, by finite differences, in our DFT code (169 atoms): 185 s on one H100.", "single points in r²SCAN, HSE06, DD-PBE0, HISS, with the search for lower states, in our DFT code, 2 runs (169 atoms): 41 to 89 s each on one H100."]}